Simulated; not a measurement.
{"formula": "Cs3RbAu2Sb2", "space_group": "Pm", "property": "Bader charges", "method": {"name": "r²SCAN+rVV10, with Bader's analysis of the density", "program": "our DFT code", "known_error": "In our tests on over 100 crystals, our DFT code's and VASP's mean charges of an element differed by 0.01 e in the median, and by about 0.3 e at most, in perchlorates, where our DFT code's match a calculation with all the electrons."}, "notes": ["A Bader charge is not an oxidation state: in a salt it's usually smaller, and in an alloy it also counts how the atoms share the space.", "Our own script averages the atoms' charges, and gives any maximum of the density on a bond between two like atoms of a non-metal or metalloid to those atoms.", "The values leave out spin–orbit coupling.", "The remaining notes are on the crystal's structure and ground state.", "Without spin–orbit coupling, a narrow gap in r²SCAN+rVV10 of a compound of Sb, Te, Hg or Tl can be too wide as well as too narrow."], "caution": "The crystal's structure or ground state is in some doubt; see the notes after the results.", "structure": {"cell": {"a": 6.608, "b": 7.033, "c": 7.309, "beta": 110.34}, "sites": [["Cs", "1a", 0, 0, 0], ["Cs", "1a", 0.3536, 0, 0.6812], ["Cs", "1b", 0.0435, 0.5, 0.296], ["Rb", "1b", 0.6979, 0.5, 0.6141], ["Au", "2c", 0.5188, 0.2504, 0.1542], ["Sb", "1a", 0.7533, 0, 0.4118], ["Sb", "1b", 0.3002, 0.5, 0.8862]], "relaxed_in": "r²SCAN+rVV10", "starting_structure": "a calculated one from the Open Quantum Materials Database"}, "values": {"mean_charges_e": {"Cs": 0.71, "Rb": 0.74, "Au": -0.71, "Sb": -0.73}, "mean_basin_volumes_Å3": {"Cs": 40.2, "Rb": 31.5, "Au": 35.3, "Sb": 47.9}}, "ground_state": {"method": "r²SCAN+rVV10", "program": "our DFT code", "energy_above_hull_meV_per_atom": 4, "magnetic_order": "none"}, "notes_on_the_results": {"notes": ["The remaining notes are on the crystal's structure and ground state.", "The crystal's relaxation moved far from the starting structure."]}, "run_times": {"this_property": ["Our DFT code, r²SCAN+rVV10 single point with Bader charges (8 atoms, 120 k-points): 45 s on 4 vCPUs (Intel Xeon)."]}}